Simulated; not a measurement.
{"formula": "CuAlSnS4", "space_group": "Imma", "property": "Raman spectrum", "method": {"name": "harmonic modes at Γ, from force constants, Born charges and Raman tensors by perturbation theory in r²SCAN, with Placzek's formula for a powder's areas at 532 nm and 300 K, off resonance", "program": "The DFT code, with our own scripts for the modes, their symmetries and their areas", "known_error": "In our tests on 40 insulators, half of 110 measured Raman lines were met within 1.4%, and nine in ten within 7%; the line of largest area was the one that is measured strongest in 8 of 10 crystals (whose spectra we took from memory), and no efficiency was set against a measured one."}, "notes": ["Strongest means of largest area. Widths aren't calculated, and a narrow line may stand taller.", "Only a few kinds of bond are examined in naming a mode's motion, so it may also stretch others.", "The values leave out spin–orbit coupling.", "The remaining notes are on the crystal's structure and ground state.", "r²SCAN puts Cu's and Ag's filled d levels too high, so such a compound's gap is typically 0.6 to 1.1 eV too narrow, and can close."], "caution": "Some of these results are doubtful; see the notes after them.", "values": {"lines_allowed_by_symmetry": 15, "strongest_line_cm-1": 381, "strongest_line_percent_of_area": 34, "strongest_line_efficiency_1e-9_per_cm_per_sr": 6700, "total_efficiency_1e-9_per_cm_per_sr": 20000, "lines": [{"frequency_cm-1": 107, "symmetry": "B2g", "area_percent_of_strongest": 13, "kinetic_energy_and_motion": "Cu 95%"}, {"frequency_cm-1": 108, "symmetry": "B3g", "area_percent_of_strongest": 10, "kinetic_energy_and_motion": "Cu 91%"}, {"frequency_cm-1": 108, "symmetry": "Ag", "area_percent_of_strongest": 27, "kinetic_energy_and_motion": "Cu 93%"}, {"frequency_cm-1": 199, "symmetry": "B2g", "area_percent_of_strongest": 11, "kinetic_energy_and_motion": "S 98%"}, {"frequency_cm-1": 199, "symmetry": "B1g", "area_percent_of_strongest": "<1", "kinetic_energy_and_motion": "S 100%"}, {"frequency_cm-1": 211, "symmetry": "B3g", "area_percent_of_strongest": 10, "kinetic_energy_and_motion": "S 97%"}, {"frequency_cm-1": 220, "symmetry": "Ag", "area_percent_of_strongest": 4, "kinetic_energy_and_motion": "S 97%"}, {"frequency_cm-1": 232, "symmetry": "B1g", "area_percent_of_strongest": 1, "kinetic_energy_and_motion": "S 100%"}, {"frequency_cm-1": 264, "symmetry": "B3g", "area_percent_of_strongest": 6, "kinetic_energy_and_motion": "S 94%; stretches Cu–S"}, {"frequency_cm-1": 278, "symmetry": "Ag", "area_percent_of_strongest": 23, "kinetic_energy_and_motion": "S 97%"}, {"frequency_cm-1": 279, "symmetry": "B2g", "area_percent_of_strongest": "<1", "kinetic_energy_and_motion": "S 97%"}, {"frequency_cm-1": 326, "symmetry": "B2g", "area_percent_of_strongest": 17, "kinetic_energy_and_motion": "S 99%"}, {"frequency_cm-1": 328, "symmetry": "Ag", "area_percent_of_strongest": 68, "kinetic_energy_and_motion": "S 99%"}, {"frequency_cm-1": 332, "symmetry": "B3g", "area_percent_of_strongest": 6, "kinetic_energy_and_motion": "S 99%"}, {"frequency_cm-1": 381, "symmetry": "Ag", "area_percent_of_strongest": 100, "kinetic_energy_and_motion": "S 100%; stretches Cu–S"}], "optical_modes_by_where_symmetry_allows_them": {"Raman": "5Ag + 2B1g + 4B2g + 4B3g", "infrared": "8B1u + 6B2u + 6B3u", "neither Raman nor infrared": "4Au"}, "mean_electronic_permittivity": 8.07}, "structure": {"cell": {"a": 7.151, "b": 7.288, "c": 10.189}, "sites": [["Cu", "4e", 0, 0.25, 0.6333], ["Al", "4c", 0.25, 0.25, 0.25], ["Sn", "4a", 0, 0, 0], ["S", "8h", 0, 0.0212, 0.2492], ["S", "8i", 0.2493, 0.25, 0.4903]], "relaxed_in": "r²SCAN", "starting_structure": "a calculated one from the Materials Project"}, "ground_state": {"method": "r²SCAN", "program": "dft", "energy_above_hull_meV_per_atom": 0, "magnetic_order": "none"}, "notes_on_the_results": {"notes": ["The line at 328 cm⁻¹ is 68% as strong as the strongest, so the calculation's error could make them change places.", "In the vibration at 381 cm⁻¹, with the largest move of an atom taken as 0.1 Å, the first-order changes of length include +0.09 to +0.10 Å for Cu–S (2.30 to 2.31 Å long), −0.05 Å for Al–S (2.44 to 2.45 Å long) and −0.06 Å for Sn–S (2.54 to 2.56 Å long).", "For the three strongest lines, the sites with at least 15% of the kinetic energy are: S2 (52%) and S1 (48%) in the Ag line at 381 cm⁻¹; S1 (50%) and S2 (49%) in the Ag line at 328 cm⁻¹; Cu (93%) in the Ag line at 108 cm⁻¹. An element's sites are numbered in the structure's order.", "With a least direct gap of only 0.87 eV in r²SCAN, the Raman strengths are rough, and in our test a gap of 1.2 eV gave ZnO the wrong strongest line. They grow fast as a gap narrows, so any error in the gap shows in them, and a laser of 2.33 eV that is near the real gap, or above it, gives other strengths, by resonance.", "A separate calculation of its harmonic spectrum, by frozen waves, found no imaginary mode at its own wavevectors."]}, "run_times": {"this_property": ["r²SCAN DFPT Γ-point phonons, permittivity and Born charges with their ground state (14 atoms, 108 k-points, 432-point k-mesh for the density and further k-points of its own for the field's response): 7.5 min on 4 vCPUs (Intel Xeon 6975P-C).", "r²SCAN DFPT Raman tensors and χ⁽²⁾ with their ground state (14 atoms, 4×4×4 k-mesh, 8×8×8 k-mesh for the density and further k-points of its own for the field's response): 14 min on 16 vCPUs (Intel Xeon).", "Together these used 4.3 vCPU-hours."]}}